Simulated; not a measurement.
{"property": "XPS core-level shifts at a defect", "host": "bulk 2H-WSe₂", "formula": "WSe2", "space_group": "P6_3/mmc", "defect": "Cl on a site of Se next to Ta on a site of W", "symbol": "Cl_Se–Ta_W(0)", "charge": 0, "series": ["Core-level shifts of Ta in bulk 2H-WSe₂", "Core-level shifts of Cl in bulk 2H-WSe₂", "Core-level shifts of the host's atoms around a guest on a site of Se next to Ta on a site of W in bulk 2H-WSe₂"], "method": "Every value is calculated by DFT, and not measured, in the plane-wave PAW program VASP 6.6.1. The cell has 120 sites, on the measured lattice (Schutte et al., Journal of Solid State Chemistry, 1987, doi:10.1016/0022-4596(87)90057-0), with one mean-value k-point, a cutoff of 320 eV and the PAW files Cl_GW, Se_GW, Ta_pv and W_sv. The start is the lowest state of this charge in an earlier search of many sites, shapes and spins, in r²SCAN and HSE06. Its relaxation is in the meta-GGA r²SCAN, as a closed shell. That state's bonds, charges and core levels are used to choose at most three atoms, within 5.5 Å of the defect. On that structure, r²SCAN, the screened hybrid HSE06 and the GGA PBEsol give each one's binding energy as the difference of two total energies (ΔSCF), without and with a whole core hole. Its electron leaves the cell, the valence electrons relax, and the atoms and the other core electrons are held. The hole has no spin, and there is no spin–orbit coupling. Such an energy holds a constant of the PAW file, so only its shift is given, from a reference in the same supercell. Our own code aligns each cell with the perfect one by its far atoms' core levels, and takes out the potential of a charged defect's images, as Kumagai and Oba's point charges (Phys. Rev. B 89, 195205) in the crystal's calculated static permittivity. Bader charges are from critic2, with the smooth valence density summed in the whole density's basins, so they can differ from all-electron ones. The warm-ups start from neutral atoms' density, which in a charged cell draws a harmless warning from VASP's mixer (BRMIX).", "definitions": "A positive shift is to a higher binding energy. It's that between two peaks of one sample, with one Fermi level, in the limit of few defects. A defect that moves the Fermi level also moves all the peaks together, which isn't counted. A charged defect's own potential is counted, with no screening by free carriers or by a nearby defect of the other sign. The initial-state part is from the Kohn–Sham core level in the ground state, and the screening part is the rest, which is negative where the electrons screen the hole better than at the reference. The final state is the one that an SCF with a closed shell reached, and there are no satellites, widths or intensities. Few atoms lie beside a dilute defect, so a shift doesn't show that its peak could be seen. A small v is a vacancy.", "lab_check": "This method missed its lab check, whose mark was a mean miss of 25%. On 36 shifts of a host's atom with one or two known bonds changed, r²SCAN's mean miss was 0.63 eV, or 56% of the measured shifts' mean size (59% in HSE06 and 52% in PBEsol). Of the 34 that were measured at 0.3 eV or more, it gave 33 the right sign and 1 almost no shift, but it gave the smaller shift of Si–H in silicon the wrong sign. All are lines of O, C, Si, Ge or As, so no metal's line was checked, and none was measured at a lone defect in a bulk crystal. They are of the same bond at a surface, at an interface or in a film, where its strain, screening and charge differ. Our shift was too large in 13 of the 14 where our defect was charged (mostly O–H), and too small in 15 of the 22 where it was neutral. On 6 shifts between two forms of a guest, mostly in heavily doped or implanted samples, r²SCAN's mean miss was 2.55 eV (89%), with every sign right. Most of that miss is from two shifts in SiO₂ between forms of opposite charge, which it made about 2.5 times too large.", "known_error": "In our tests in r²SCAN, a cell about twice as large moved 35 shifts at 16 charged defects by a mean 0.02 eV (1.5% of their mean size) and at most 0.08, and 12 shifts at 6 neutral ones by a mean 0.04 eV (6%) and at most 0.15, at a deep defect in silicon. A cutoff of 600 eV with harder PAW files for the light elements moved 20 shifts by a mean 0.01 eV (0.7%). Like atoms' core levels in the perfect cells differ by up to 0.04 eV, and mostly by under 0.01, so a shift of under 0.1 eV means little. Searching 61 defects again, with three times the random moves, found a lower state at 7 of their 183 stable charges (4%).", "notes": ["A list of an atom's neighbours stops at twelve or fourteen, and may skip mere contacts, so more atoms can lie within its range of lengths.", "In our test on one pair of gas molecules, the frozen core of this PAW file for Ta made the Ta 4f shift 16% larger than all-electron ΔSCF's in PySCF."], "lines": [{"line": "Ta 4f", "atom": "Ta1", "which": "the defect's own Ta", "neighbours_in_r²SCAN": "1 Cl at 2.50 Å and 5 Se at 2.54 to 2.56 Å", "Bader_charge_in_r²SCAN_e": 1.53, "against": "the line of Ta_W(-1) in the same crystal", "shift_eV": {"r²SCAN": 0.67, "HSE06": 0.69, "PBEsol": 0.64}, "agreement_between_methods": "The three methods agree on the sign. They span 0.05 eV, or 7% of their mean size.", "parts_in_r²SCAN_eV": {"initial_state": 0.68, "screening": -0.01}, "alignment_and_images_included_in_r²SCAN_eV": 0.25, "reference_sites_in_r²SCAN": [{"neighbours": "6 Se at 2.56 Å and 2 W at 3.30 Å", "Bader_charge_e": 1.51}]}, {"line": "Cl 2p", "atom": "Cl2", "which": "the defect's own Cl", "neighbours_in_r²SCAN": "2 W at 2.47 Å and 1 Ta at 2.50 Å", "Bader_charge_in_r²SCAN_e": -0.59, "against": "the line of Cl_Se(+1) in the same crystal", "shift_eV": {"r²SCAN": -0.51, "HSE06": -0.53, "PBEsol": -0.5}, "agreement_between_methods": "The three methods agree on the sign. They span 0.03 eV, or 6% of their mean size.", "parts_in_r²SCAN_eV": {"initial_state": -0.58, "screening": 0.07}, "alignment_and_images_included_in_r²SCAN_eV": -0.28, "reference_sites_in_r²SCAN": [{"neighbours": "3 W at 2.47 Å", "Bader_charge_e": -0.56}]}, {"line": "Se 3d", "atom": "Se9", "which": "the Se whose bonds the defect changes most, or one of several such, which is on or near a site of its own, 2.6 Å from the nearest part of the defect", "neighbours_in_r²SCAN": "2 W at 2.53 Å and 1 Ta at 2.56 Å", "Bader_charge_in_r²SCAN_e": -0.62, "against": "the line of Se in the perfect crystal", "shift_eV": {"r²SCAN": -0.22, "HSE06": -0.22, "PBEsol": -0.21}, "agreement_between_methods": "The three methods agree on the sign. They span 0.01 eV, or 5% of their mean size.", "parts_in_r²SCAN_eV": {"initial_state": -0.25, "screening": 0.03}, "alignment_and_images_included_in_r²SCAN_eV": -0.03, "reference_sites_in_r²SCAN": [{"neighbours": "3 W at 2.52 Å", "Bader_charge_e": -0.54}]}], "structure_in_r²SCAN": {"shape": "One Ta lies on a 6-fold site of W, with 1 Cl at 2.50 Å, 5 Se at 2.54 to 2.56 Å and 1 W at 3.28 Å. One Cl lies on a 3-fold site of Se, with 2 W at 2.47 Å and 1 Ta at 2.50 Å. Those two atoms are 2.50 Å apart.", "largest_force_eV_per_Å": 0.02, "triplet_above_the_closed_shell_at_this_structure_and_k_point_eV": 1.33, "nearest_and_most_shifted_atoms": {"columns": "atom, x, y and z (Å from the defect's middle), Bader charge (e), and initial-state shift (eV; Cl 2p, Se 3d, Ta 4f and W 4f) from its own site in the perfect crystal, or for one of the defect's own atoms from its reference", "rows": ["Ta1 -0.837 -0.484 0.796 +1.53 +0.68", "Cl2 0.838 0.484 -0.795 -0.59 -0.58", "W3 0.822 2.383 0.790 +1.08 +0.20", "W4 2.475 -0.480 0.790 +1.08 +0.20", "Se5 -0.830 -2.398 2.470 -0.61 -0.22", "Se6 -2.492 0.481 2.470 -0.61 -0.22", "Se7 0.840 0.485 2.466 -0.61 -0.17", "Se8 -0.821 -2.393 -0.906 -0.62 -0.25", "Se9 -2.483 0.485 -0.906 -0.62 -0.25", "Se10 4.096 0.470 -0.895 -0.54 +0.06", "Se11 2.455 3.313 -0.896 -0.54 +0.06", "Se12 2.455 -2.367 -0.892 -0.54 +0.03", "W13 -4.117 -0.476 0.775 +1.06 -0.11", "W14 -2.471 -3.327 0.776 +1.06 -0.10", "Se15 -0.822 3.311 -0.892 -0.54 +0.03", "W16 0.826 -3.317 0.781 +1.05 -0.07", "Se17 4.103 0.462 2.451 -0.52 +0.11"]}, "references": {"Cl_Se(+1)": "One Cl lies on a 3-fold site of Se, with 3 W at 2.47 Å.", "Ta_W(-1)": "One Ta lies on a 6-fold site of W, with 6 Se at 2.56 Å and 2 W at 3.30 Å."}, "primitive_cell_Å": ["3.2820 0.0000 0.0000", "-1.6410 2.8423 0.0000", "0.0000 0.0000 12.9600"], "supercell_matrix": [[0, -4, 0], [1, 0, 1], [-5, -3, 0]], "nearest_image_Å": 13.1}, "run_times": ["r²SCAN relaxation in VASP, with core levels and a triplet's single point, 3 runs (120 atoms): 452 to 706 s each on 16 vCPUs (AMD EPYC, Intel Xeon).", "r²SCAN relaxation of the perfect cell in VASP, with core levels (120 atoms): 341 s on 16 vCPUs (AMD EPYC).", "r²SCAN single point in VASP, and its Bader charges in critic2, 4 runs (120 atoms): 173 to 278 s each on 16 vCPUs (AMD EPYC, Intel Xeon).", "r²SCAN single points without a core hole and with each, in VASP, from a semilocal warm-up, 4 runs (120 atoms): 311 to 872 s each on 16 vCPUs (AMD EPYC, Intel Xeon).", "HSE06 single point without a core hole, in VASP, from a semilocal warm-up, 4 runs (120 atoms): 880 to 1,426 s each on 16 vCPUs (AMD EPYC, Intel Xeon).", "HSE06 single point with a core hole, in VASP, from a semilocal warm-up, 6 runs (120 atoms): 814 to 1,131 s each on 16 vCPUs (AMD EPYC, Intel Xeon).", "PBEsol single points without a core hole and with each, in VASP, from a semilocal warm-up, 4 runs (120 atoms): 219 to 365 s each on 16 vCPUs (AMD EPYC, Intel Xeon).", "PBEsol single point without a core hole, in VASP, from a semilocal warm-up (120 atoms): 109 s on 16 vCPUs (AMD EPYC)."]}